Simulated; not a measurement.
{"property": "formation energy and charge levels of a defect in a 2D semiconductor or insulator", "host": "monolayer arsenene (buckled honeycomb)", "formula": "As", "defect": "H on a site of As", "symbol": "H_As", "series": ["Atoms on a site of As, in monolayer arsenene, with what is put in changing", "Monolayers with H on the site of an atom, with the host changing"], "method": "Plane-wave PAW DFT in our DFT code, on a free-standing monolayer that repeats only in its plane, with no symmetry and no vibrations. r²SCAN+rVV10 made 83 rough relaxations in a cell of 32 sites at one k-point, from different sites, remade bonds, random moves and net spins, and from the lowest neutral shapes among 120 relaxations in a learned potential. The search had no starts from the learned potential PET-MAD. In 3,051 other cases its starts gave a neutral form over 0.1 eV (4% of a typical gap) below the other first starts' in 1.0%, and such a form of another defect in 2.4%. That test covered only neutral states. r²SCAN+rVV10 relaxed the lowest few at each charge in the main cell of 72 sites at Γ, and HSE06, which has no dispersion here, relaxed the lowest few of those, and each charge's shape at the next. r²SCAN+rVV10 also tried HSE06's lowest. rev-vdW-DF2 relaxed only r²SCAN+rVV10's lowest, or failing that HSE06's. Each of these three functionals has its own lattice, which is held. Forces were brought under 0.025 eV/Å. The charges from −2 to +2 were tried. The screened hybrid is a single point on HSE06's structure. It is r²SCAN with a share of exact exchange that follows the sheet's calculated screening, from 8% at short range to 100% at long range. Spin–orbit coupling is only in the values that name it, which are single points with any moment along the normal. Each listed charge's lowest state in the main cell was tested by our DFT code's search for lower electronic states. A charged cell is corrected to a lone defect by our own form of the dielectric-slab correction (after Komsa and others, Phys. Rev. X 4, 031044), with r²SCAN+rVV10's static polarisabilities and the far atoms' potentials.", "lab_check_and_known_error": "This kind missed its lab check for levels, sites and ionisation energies, and passed it for the type of doping. The levels were measured by tunnelling in Mo and W dichalcogenides on substrates, while these sheets are free, and are themselves uncertain by 0.1 to 0.35 eV. With spin–orbit shifts added, HSE06's one-electron levels missed 21 measured depths by 0.30 eV on average (14% of the gap, against a mark of 10%), mostly by being shallower, and ordered 87% of clearly different pairs rightly. Its charge transition levels missed 12 by 0.29 eV (15%), the screened hybrid's by 0.27 (14%), and both ordered only 55% rightly. HSE06 had the measured type of doping in 24 of 26 cases, and the site, shape or spin in 10 of 14, some of them measured on thicker crystals, and two hosts' ionisation energies missed by 3% on average. Before doubtful measurements were set aside those were 25 of 29, 10 of 15 and, for three hosts, 6%. No formation energy was checked against a measurement. In r²SCAN+rVV10, and mostly in Mo and W dichalcogenides, a cell about twice as large moved formation energies and levels by 0.02 eV on average (under 1% of the mean energy or gap), though a shallow carrier's can move by 0.2. In that functional VASP repeated 49 formation energies to 0.02 eV on average (0.7% of their mean size), and 99 levels to under 0.01 eV (0.3% of the gap). In 59 cases from across this kind, a search with three times the starts found an HSE06 state that was over 0.1 eV lower (4% of a typical gap) at 10 of 195 charges, by up to 0.85 eV, though at none in a Mo or W dichalcogenide.", "definitions": "A defect counts as named while its guests stay near their sites and no other atom leaves its own by most of a bond. Other defects of the same atoms, such as swaps, weren't searched in full. Charge transition levels are thermodynamic, between the lowest shapes and spins found at each charge, and include the weakly screened energy of charging a sheet in vacuum. Of the band gaps, only the screened hybrid's and G₀W₀'s have that energy too, so a level just beyond another method's edge (a negative depth) can be inside a free sheet's gap. The screened hybrid's depths can be a few tenths of an eV too large, as its gap is mostly wider than G₀W₀'s and lacks spin–orbit coupling. A substrate or a dielectric would narrow the gap, and make donors and acceptors shallower. A carrier spreads over the cell if its mean weight on the outer half of the atoms is over 60% of that on all. A charge that is only such a carrier isn't counted, and a method that doesn't hold a charge has no value for its levels. A defect that is positive at mid-gap acts as a donor, and one that is negative as an acceptor, while a neutral one may still be a deep trap. There two charges are given where a level lies within 0.1 eV, and a neutral defect's spread carrier counts as given up. The screening length is 2π times the in-plane polarisability. One-electron levels are Kohn–Sham eigenvalues above that method's valence band, aligned by the far atoms with no charge correction. They're among the ten bands on either side of the last filled one, less those that spread over the cell. Without spin or spin–orbit coupling each holds two electrons. HSE06's solid reservoirs have r²SCAN+rVV10's cells, which are scaled to its own minimum unless they hold layers, chains or molecules. In a limit that is rich in one of the host's elements, the monolayer sets the other's, and no further compound is considered. A method in which the monolayer is unstable against its elements has no such limits. Heights count from the bent sheet, and nearest atoms are in Å from the defect's middle, with z along the normal. Moments are Hirshfeld's. A small v is a vacancy.", "notes": ["In HSE06 the level to the charge +2 lies well inside the valence band, and isn't listed.", "In HSE06 the level to the charge -2 lies well inside the conduction band, and isn't listed."], "host_values": {"lattice_constants_Å": {"HSE06": [3.566], "r²SCAN+rVV10": [3.562], "rev-vdW-DF2": [3.593]}, "bonds_in_HSE06_Å": {"As–As": [2.47]}, "band_gap_eV": {"HSE06": 2.27, "screened hybrid": 3.08, "r²SCAN+rVV10": 1.92, "rev-vdW-DF2": 1.56, "r²SCAN+rVV10 with spin–orbit coupling": 1.8, "G₀W₀ from r²SCAN, on HSE06's structure": 3.05}, "valence_band_from_the_vacuum_eV": {"HSE06": -5.86, "screened hybrid": -6.29, "r²SCAN+rVV10": -5.67, "rev-vdW-DF2": -5.49, "r²SCAN+rVV10 with spin–orbit coupling": -5.54}, "static_screening_length_in_r²SCAN+rVV10_Å": 25.6}, "formation_energy_when_neutral_eV": {"caution": "Some of these results are doubtful; see the notes after them.", "from H₂ gas and solid As (R-3m)": {"HSE06": 1.68, "r²SCAN+rVV10": 1.54, "rev-vdW-DF2": 1.35}, "with As from the monolayer itself": {"HSE06": 1.66, "r²SCAN+rVV10": 1.64, "rev-vdW-DF2": 1.48}, "notes_on_the_results": {"caution": ["The defect overlaps its images, so this value depends on the cell's size. In r²SCAN+rVV10 it moves by +0.25 eV from Γ to the zone's boundary."]}}, "charge_with_the_Fermi_level_at_mid_gap": {"HSE06": "0", "screened hybrid": "0", "r²SCAN+rVV10": "0", "rev-vdW-DF2": "0"}, "charges_stable_within_the_gap": {"HSE06": [0, -1], "screened hybrid": [1, 0, -1]}, "charge_transition_levels": [{"transition": "(+1/0)", "caution": "Some of these results are doubtful; see the notes after them.", "from_the_vacuum_eV": {"HSE06": -6.01, "screened hybrid": -6.06, "r²SCAN+rVV10": -5.92, "rev-vdW-DF2": -5.79, "r²SCAN+rVV10 with spin–orbit coupling": -5.89}, "above_the_valence_band_eV": {"HSE06": -0.15, "screened hybrid": 0.23, "r²SCAN+rVV10": -0.25, "rev-vdW-DF2": -0.3, "r²SCAN+rVV10 with spin–orbit coupling": -0.35}, "below_the_conduction_band_eV": {"HSE06": 2.42, "screened hybrid": 2.85, "r²SCAN+rVV10": 2.17, "rev-vdW-DF2": 1.87, "r²SCAN+rVV10 with spin–orbit coupling": 2.14}, "notes_on_the_results": {"caution": ["The defect overlaps its images, so this value depends on the cell's size. In r²SCAN+rVV10 it moves by -0.16 eV from Γ to the zone's boundary."]}}, {"transition": "(0/-1)", "from_the_vacuum_eV": {"HSE06": -4.05, "screened hybrid": -4.14, "r²SCAN+rVV10": -4.06, "rev-vdW-DF2": -4.02, "r²SCAN+rVV10 with spin–orbit coupling": -4.06}, "above_the_valence_band_eV": {"HSE06": 1.81, "screened hybrid": 2.16, "r²SCAN+rVV10": 1.61, "rev-vdW-DF2": 1.48, "r²SCAN+rVV10 with spin–orbit coupling": 1.48}, "below_the_conduction_band_eV": {"HSE06": 0.46, "screened hybrid": 0.93, "r²SCAN+rVV10": 0.31, "rev-vdW-DF2": 0.09, "r²SCAN+rVV10 with spin–orbit coupling": 0.31}}], "agreement_of_the_methods": "HSE06, r²SCAN+rVV10 and rev-vdW-DF2 agree on the sign of the formation energy from the elements, and span 0.33 eV, or 20% of the largest. HSE06, screened hybrid, r²SCAN+rVV10 and rev-vdW-DF2 agree on its charge at mid-gap. From the vacuum, the 4 functionals' (+1/0) levels span 0.27 eV, or 12% of HSE06's gap. From the vacuum, the 4 functionals' (0/-1) levels span 0.12 eV, or 5% of HSE06's gap.", "states": [{"charge": 1, "method": "HSE06", "net_spin_μB": 1, "structure": "One H lies 0.64 Å outwards and 1.06 Å sideways from a site of As, with 1 As at 1.52 Å. From it, that site's other neighbours are 2 As at 3.56 and 3.58 Å. The sheet bends by 0.3 Å across the cell.", "largest_moments_μB": ["As 0.49", "As 0.11", "As 0.06", "As 0.05"], "Bader_charges_e": ["H -0.24"], "one_electron_levels_in_the_gap_eV": {"HSE06": ["0.10: up, filled, 99% on As", "0.72: up, empty, 99% on As", "0.66: down, empty, 99% on As", "1.38: down, empty, 99% on As"], "r²SCAN+rVV10 with spin–orbit coupling": ["0.34: empty", "0.40: empty", "0.88: empty"]}, "charge_correction_eV": 0.68, "nearest_atoms": ["H 0.00 0.53 1.57", "As -0.06 1.24 0.22", "As 1.76 -1.63 -0.65", "As -1.89 -1.62 -0.58", "As 1.90 2.63 0.93", "As -1.91 2.66 1.08", "As 3.48 -0.55 0.72", "As -3.50 -0.54 0.90", "As -1.74 -3.59 0.83", "As 1.76 -3.61 0.76"]}, {"charge": 0, "method": "HSE06", "net_spin_μB": 0, "structure": "One H lies 0.44 Å outwards and 1.11 Å sideways from a site of As, with 1 As at 1.52 Å. From it, that site's other neighbours are 2 As at 3.33 Å. Around a taken site of As, As–As has closed from 3.57 to 2.78 Å. The sheet bends by 0.3 Å across the cell.", "Bader_charges_e": ["H -0.25"], "one_electron_levels_in_the_gap_eV": {"HSE06": ["1.82: empty, 99% on As"], "r²SCAN+rVV10 with spin–orbit coupling": ["1.29 (×2): empty"]}, "nearest_atoms": ["H 0.00 0.56 1.36", "As 0.00 1.48 0.15", "As -1.39 -1.66 -0.70", "As 1.39 -1.66 -0.70", "As -1.88 2.73 1.12", "As 1.88 2.73 1.12", "As 3.20 -0.61 0.78", "As -3.20 -0.61 0.78", "As 1.69 -3.71 0.62", "As -1.70 -3.70 0.61"], "next_states_found": [{"higher_by_eV": {"HSE06": 0.19}, "net_spin_μB": 2, "structure": "One H lies 0.23 Å outwards and 0.89 Å sideways from a site of As, with 1 As at 1.53 Å. From it, that site's other neighbours are 2 As at 3.35 Å. The sheet bends by 0.2 Å across the cell."}]}, {"charge": -1, "method": "HSE06", "net_spin_μB": 1, "structure": "One H lies 0.33 Å outwards and 0.95 Å sideways from a site of As, with 1 As at 1.52 Å. From it, that site's other neighbours are 2 As at 3.38 Å. The sheet bends by 0.2 Å across the cell.", "largest_moments_μB": ["As 0.36", "As 0.36"], "Bader_charges_e": ["H -0.25"], "one_electron_levels_in_the_gap_eV": {"HSE06": ["0.43: up, filled, 98% on As", "1.03: up, filled, 99% on As", "1.03: down, filled, 97% on As", "1.98: down, empty, 98% on As"], "r²SCAN+rVV10 with spin–orbit coupling": ["0.37: filled", "0.79: filled", "0.93: filled", "1.54: empty"]}, "charge_correction_eV": 0.71, "nearest_atoms": ["H 0.00 0.00 1.13", "As 0.00 0.94 -0.06", "As -1.82 -2.01 -0.88", "As 1.82 -2.01 -0.88", "As -1.86 2.21 1.00", "As 1.86 2.21 1.00", "As 3.42 -1.01 0.68", "As -3.42 -1.01 0.68", "As 1.75 -3.98 0.54", "As -1.75 -3.98 0.54"]}], "lowest_neutral_shapes_of_the_search": [{"method": "r²SCAN+rVV10, roughly, in the small cell", "above_the_lowest_eV": 0.0, "net_spin_μB": 0, "structure": "One H lies 0.34 Å outwards and 1.07 Å sideways from a site of As, with 1 As at 1.52 Å. From it, that site's other neighbours are 2 As at 3.23 Å. Around a taken site of As, As–As has closed from 3.56 to 3.01 Å."}, {"method": "r²SCAN+rVV10, roughly, in the small cell", "above_the_lowest_eV": 0.05, "net_spin_μB": 0, "structure": "One H lies 0.45 Å inwards and 0.99 Å sideways from a site of As, with 1 As at 1.52 Å. From it, that site's other neighbours are 2 As at 2.76 and 2.78 Å. Around a taken site of As, As–As has closed from 3.56 to 3.01 Å."}, {"method": "r²SCAN+rVV10, roughly, in the small cell", "above_the_lowest_eV": 0.33, "net_spin_μB": 0, "structure": "One H lies 0.21 Å outwards and 1.11 Å sideways from a site of As, with 1 As at 1.52 Å. From it, that site's other neighbours are 2 As at 3.08 and 3.18 Å. Of the host's atoms, these have drawn together: As–As from 3.56 to 2.73 Å. The sheet bends by 0.1 Å across the cell."}], "run_times": ["r²SCAN+rVV10 single point in our DFT code (32 atoms): 14 s on 4 vCPUs (AMD EPYC).", "r²SCAN+rVV10 rough relaxations of the search, up to eight in turn, in our DFT code, 18 runs (32 atoms): 37 to 1,338 s each on 4 vCPUs (AMD EPYC 9755).", "relaxations with a learned potential, and not DFT (32 atoms): 3 s on one shared H100.", "r²SCAN+rVV10 single point in our DFT code, 7 runs (72 atoms): 27 to 160 s each on 16 vCPUs (AMD EPYC, AMD EPYC 9755).", "r²SCAN+rVV10 relaxation in our DFT code, 16 runs (72 atoms): 157 to 556 s each on 16 vCPUs (AMD EPYC 9755).", "HSE06 single point in our DFT code (72 atoms): 10 s on one H200.", "HSE06 relaxation in our DFT code, 17 runs (72 atoms): 14 to 43 s each on one H100.", "HSE06 search for a lower electronic state in our DFT code, 6 runs (72 atoms): 34 to 47 s each on one H100.", "r²SCAN+rVV10 search for a lower electronic state in our DFT code, 6 runs (72 atoms): 198 to 361 s each on 16 vCPUs (AMD EPYC 9755, Intel Xeon 6975P-C).", "screened hybrid single point in our DFT code (72 atoms): 25 s on one H100.", "screened hybrid single point with a search for a lower electronic state in our DFT code, 5 runs (72 atoms): 40 to 97 s each on one H100.", "rev-vdW-DF2 single point in our DFT code (72 atoms): 40 s on 16 vCPUs (Intel Xeon).", "rev-vdW-DF2 relaxation with a search for a lower electronic state in our DFT code, 5 runs (72 atoms): 152 to 402 s each on 16 vCPUs (AMD EPYC 9755).", "r²SCAN+rVV10 spin–orbit single point in our DFT code (72 atoms): 17 s on one H200.", "r²SCAN+rVV10 spin–orbit single point with a search for a lower electronic state in our DFT code, 5 runs (72 atoms): 11 to 35 s each on one H100."]}